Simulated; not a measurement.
{"formula": "La6Ge2PSe3", "space_group": "C2/m", "property": "optical response and colour of a metal", "method": {"name": "r²SCAN+rVV10", "program": "dft", "known_error": "In our tests on 21 metals, its reflectance near 633 nm missed the measured one by 4 percentage points in the median, but by 19 to 28 in copper, TiN and AuAl₂, and in an earlier test by 38 in VN."}, "notes": ["The spectrum is that of independent particles, without local fields or spin–orbit coupling. The free electrons' damping isn't calculated, but taken as 0.1 eV. The transitions between bands are smeared by 0.1 eV, and their lifetimes, which would smooth peaks and dips, are left out.", "A reflectance is a flat surface's at normal incidence, and the colour is that of its mirror reflection in daylight. They and ε are means over polarisations. The film is free-standing and has that mean ε, and the sunlight is AM1.5G. The sphere is far smaller than the wavelength, and a value for a range is a mean over photon energy. The dip is the lowest clear local minimum from 390 to 750 nm, and its place is only rough.", "r²SCAN+rVV10 misplaces the f levels of La, so the transitions from or to them are unreliable.", "The lowest plasmon is taken as the first energy at which ε₁ rises through zero with an ε₂ under 2, or under 5 if that zero is sharp. The strongest peak of energy loss can lie far higher. Over 8 eV ε₁ often grazes zero, so the plasmon can be many eV wide, and another zero could have counted. Its energy hasn't been tested against measurement."], "structure": {"cell": {"a": 18.982, "b": 4.349, "c": 8.705, "beta": 103.41}, "sites": [["La", "4i", 0.1633, 0, 0.0882], ["La", "4i", 0.1687, 0, 0.5776], ["La", "4i", 0.4973, 0, 0.7589], ["Ge", "4i", 0.3346, 0, 0.6694], ["P", "2a", 0, 0, 0], ["Se", "2c", 0, 0, 0.5], ["Se", "4i", 0.3338, 0, 0.1663]], "relaxed_in": "r²SCAN+rVV10", "starting_structure": "a calculated one from the Alexandria database"}, "values": {"unscreened_plasma_energy_of_free_electrons_eV": 2.73, "least_unscreened_plasma_energy_over_polarisations_eV": 2.6, "polarisation_of_plasmon_and_onset": "none, as they are those of the mean ε", "lowest_plasmon_eV": 11.84, "interband_onset_eV": null, "reflectance_percent": {"450 nm": 32, "550 nm": 28, "633 nm": 28, "650 nm": 29}, "permittivity_at_633_nm": {"ε1": 5.2, "ε2": 6.3}, "dip_in_reflectance": {"wavelength_nm": 600, "reflectance_percent": 27}, "interband_ε2": {"0.5 eV": 1.5, "0.75 eV": 3.2, "1 eV": 7.8, "1.25 eV": 9.2, "1.5 eV": 8.9, "2 eV": 6.0, "3 eV": 7.7, "5 eV": 7.6}, "colour_CIELAB": {"L*": 60, "a*": 1, "b*": -6, "C*": 6}, "sunlight_absorbed_by_an_opaque_piece_percent": 67, "daylight_through_a_10_nm_film_percent": 53, "width_of_hyperbolic_range_eV": 0.0, "absorption_of_a_small_sphere_in_water_um2_per_um3": {"400 to 700 nm": 13, "700 to 1350 nm": 7.5}, "mean_interband_ε2_from_800_to_2500_nm": 6.4}, "ground_state": {"method": "r²SCAN+rVV10", "program": "dft", "energy_above_hull_meV_per_atom": 0, "magnetic_order": "none"}, "notes_on_the_results": {"notes": ["The free electrons' plasma energy is 2.73 eV (2.8 along b, 2.8 at 34° from c and 2.6 at 20° from a). The mean ε₁ first rises through zero at 0.69 eV, but with an ε₂ of 4.7 that is too damped to count as a plasmon. With such a loss a zero counts only if its width is under a fifth of its energy, and this one's width is 0.18 eV, which depends on the assumed damping. The lowest zero that is sharp, or has little loss, is the plasmon at 11.84 eV.", "Up to 8 eV, the mean ε₂ of the transitions between bands has local peaks of 9.2 at 1.3 eV, 7.9 at 2.8 eV, 8.8 at 4.5 eV and 7.7 at 7.0 eV. It is already over 1 at 0.3 eV, the lowest energy that is looked at, so no onset is given. A clear window, in which it stays under 1 just above the plasmon, is looked for only where the plasmon lies under 5 eV.", "At 633 nm, depending on the polarisation, the reflectance runs from 26 to 30%, a contrast of 4 points.", "Between 0.5 and 5 eV, a small sphere of it in water absorbs with its most prominent peak at 0.64 eV, where its cross-section for each volume is 15 μm² per μm³ and ε is −4.0 + 3.6i for the polarisation that absorbs most. By 5 eV that cross-section has risen further, to 41. The sphere's plasmon needs ε₁ near −3.5 and a small ε₂.", "From 6.55 eV to 7.04 eV, ε₁ is negative for one polarisation and positive for another, and that is the widest of several such stretches. But to count as hyperbolic it has to be larger in size than ε₂ in both, and no such range is 0.05 eV wide. Within that stretch it comes nearest at 6.83 eV, where ε is −1.1 + 7.5i along b and 1.2 + 8.0i at 34° from c."]}, "run_times": {"this_property": ["r²SCAN+rVV10 single point with independent-particle optics (12 atoms, 200 k-points, 100-point k-mesh for the optics, 242 bands, k·p interpolation between the k-points): 2.2 min on 16 vCPUs (AMD EPYC)."]}}